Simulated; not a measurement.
{"fragment": "Al(C2H5)2(EtCp)", "formula": "AlC11H19", "abbreviations": {"EtCp": "ethylcyclopentadienyl, C7H9"}, "face": "NiAl(100)", "about": "Part of a network of reactions for the thermal atomic layer deposition of NiAl on itself. The slab was cut from the crystal at rev-vdW-DF2's lattice (a = 2.881 Å), and is 8.6 Å thick, with its lowest 57% of atoms held and Al outermost. In rev-vdW-DF2 its surface energy is 26% above that of the lowest face that was tried, (110), at chemical potentials midway between those of the film's equilibria with its two neighbouring solids. In rev-vdW-DF2's tests of this slab with Cl, CO and an adatom, a finer k-mesh than the energies' moved an energy of adsorption by up to 0.02 eV (1.4%), a wider cell (where the site was the same) by 0.007 eV (0.4%), and more held layers by 0.03 eV (1.9%), where the percentages are of those energies' mean size.", "method": "Plane-wave PAW DFT. rev-vdW-DF2 made the structures and vibrations, from starts that learned potentials proposed, and r²SCAN+rVV10, optB88-vdW and RPBE are single points on those structures. optB88-vdW is close kin to rev-vdW-DF2, so their agreement shows little, and RPBE has no dispersion, so it binds large fragments too weakly. A star marks what is adsorbed. Each fragment is alone in its cell on a clean face, where a film that grows is crowded and rough. Energies are electronic, with no zero-point energy unless they say so. The slab is Al72Ni54, with its lowest 72 atoms held, in a cell of 1.49 nm² by 27.5 Å, with a dipole correction. Its k-mesh is 2×2 shifted for structures and 3×3 shifted for energies, which are extrapolated from a Gaussian smearing of 0.2 eV. Each energy had a search for lower electronic states. rev-vdW-DF2's also tested for a magnet, and the other methods have spin only where it found one. Free molecules and solids were relaxed in rev-vdW-DF2 too, in cells and meshes of their own, and each method has one cutoff for them and the slab. Atoms count as bonded within 1.22 times the sum of their covalent radii plus 0.1 Å, and hollows of different stacking aren't told apart. Wavenumbers are with the slab held still, so by the reduced mass the stretch of a bond to one of its atoms is too low, by up to about half where that atom is much the lighter.", "search": "The learned potential PET-MAD relaxed 112 starts, which were made by docking it at random sites. It then tried 96 changes to the lowest. Another learned potential relaxed 144 more starts. DFT relaxed 4 of the proposed structures.", "known_errors": ["Against 9 binding energies of H, O and small molecules on Ru, Rh and Ir, derived from measurements, the mean absolute error was 0.33 eV (29% of the mean size) in rev-vdW-DF2, 0.49 (43%) in r²SCAN+rVV10, 0.33 (29%) in optB88-vdW and 0.29 (25%) in RPBE. In rev-vdW-DF2, all of them were too strong. RPBE's error is mostly that of NH₃ and two alkanes, which it binds too weakly or not at all. In rev-vdW-DF2, 7 differences between them of over 0.2 eV (0.61 on average) were 25% off, and 100% had the right sign. So rev-vdW-DF2 missed our pass mark (0.2 eV and 25%, with differences under 50% off and 85% right in sign). Trends between faces are barely tested. No measured case had a halogen, a precursor or a large ligand, or was on Mo or a compound.", "In all 26 whole reactions that were checked against tabulated enthalpies (of metal halides, carbonyls and RuO₄), all four methods put the way from the gaseous precursor to the film too far uphill, by a mean 1.6 to 1.9 eV a molecule (47% to 57% of the mean size). Their spread doesn't show this error, and how it's shared among the steps is unknown.", "A random 75 early fragments were searched again, about three times as hard and from another seed. In rev-vdW-DF2 that found a state over 0.1 eV lower (3% of a mean formation energy) in 6 of them, by at most 0.8 eV. The larger ones among them had had about 50 to 65 starts on PET-MAD, where later ones have 112."], "first_starts_that_became_something_else_on_PET-MAD": {"Al(C2H5)(EtCp)* + C2H5*": 19, "Al(EtCp)* + 2 C2H5*": 7, "Al(C2H5)2* + (EtCp)*": 4, "Al(C2H5)* + (EtCp)* + C2H5*": 2}, "adsorption_energy_eV": {"reaction": "Al(C2H5)2(EtCp)(g) → Al(C2H5)2(EtCp)*", "rev-vdW-DF2": -2.9, "r²SCAN+rVV10": -3.04, "optB88-vdW": -3.0, "RPBE": -0.89, "range": "2.15 eV, 87% of their mean size (0.14 eV without RPBE)", "signs": "agree"}, "formation_energy_eV": {"reaction": "Al(solid) + 11 CH4(g) → Al(C2H5)2(EtCp)* + 12.5 H2(g)", "rev-vdW-DF2": 6.83, "r²SCAN+rVV10": 7.9, "optB88-vdW": 6.5, "RPBE": 10.35, "range": "3.85 eV, 49% of their mean size (1.40 eV without RPBE)", "signs": "agree"}, "desorption": {"about": "Whole, by detailed balance with an ideal gas, assuming that every collision sticks with no barrier, on 15 sites a nm². It may react sooner. The adsorbate's atoms vibrate harmonically on a rigid slab, with imaginary modes and those under 50 cm⁻¹ raised to that, which understates the entropy of what is loosely bound.", "°C": [200, 300, 400], "rev-vdW-DF2_zero_point_change_on_adsorbing_eV": -0.11, "free_energy_of_adsorption_at_10_Pa_eV": {"rev-vdW-DF2": [-1.36, -1.01, -0.68], "r²SCAN+rVV10": [-1.49, -1.15, -0.81], "optB88-vdW": [-1.45, -1.11, -0.77], "RPBE": [0.65, 1.0, 1.33]}, "log10_rate_constant_per_s": {"rev-vdW-DF2": [-10.7, -5.2, -1.4], "r²SCAN+rVV10": [-12.1, -6.4, -2.4], "optB88-vdW": [-11.7, -6.0, -2.1], "RPBE": [10.7, 12.5, 13.7], "range": [22.8, 18.9, 16.1], "range_without_RPBE": [1.4, 1.2, 1.0]}}, "in_rev-vdW-DF2": {"bonded": "Al to 2 Al; C to 1 Al (×5)", "bonds_to_the_slab_Å": {"Al1–Al(s)": [2.65, 3.0], "C9–Al(s)": [2.11], "C23–Al(s)": [2.07], "C24–Al(s)": [2.03], "C28–Al(s)": [2.04], "C30–Al(s)": [2.04]}, "own_bonds_Å": {"Al1–C2": 1.99, "C2–C5": 1.54, "Al1–C9": 2.44, "C9–C12": 1.53, "C16–C20": 1.53, "C20–C23": 1.54, "C23–C24": 1.57, "Al1–C26": 2.01, "C24–C26": 1.54, "C26–C28": 1.54, "C23–C30": 1.57, "C28–C30": 1.55}, "bader_charge_e": -2.89, "bader_charges_e": {"Al1": 1.84, "C2": -0.64, "C5": 0.03, "C9": -0.75, "C12": 0.01, "C16": 0.02, "C20": 0.06, "C23": -0.57, "C24": -0.61, "C26": -0.62, "C28": -0.6, "C30": -0.62}, "work_function_eV": {"clean": 4.24, "with_it": 4.17}, "largest_move_of_a_slab_atom_Å": 0.21, "wavenumbers_cm-1": "50 58 68 89 93 99 111 134 148 155 166 179 198 220 226 237 251 272 282 296 350 379 393 431 504 544 545 560 584 621 675 712 733 779 842 858 879 888 895 902 927 934 938 960 980 982 988 998 1039 1043 1060 1094 1136 1158 1160 1161 1163 1179 1208 1218 1246 1291 1343 1348 1361 1392 1406 1410 1425 1428 1432 1436 1445 1456 2770 2803 2831 2852 2867 2888 2890 2896 2905 2911 2922 2924 2942 2952 2964 2969 2986 2987 3000", "poses_and_their_eV_above_it_on_the_structures_mesh": [["Al to 2 Al; C to 1 Al (×5)", 0.0], ["Al to 2 Al; C to 1 Al (×5)", 0.06]], "structure_Å": "Al1 0.00 0.00 2.41; C2 -1.18 0.18 3.99; H3 -1.69 -0.81 4.06; H4 -1.99 0.90 3.81; C5 -0.47 0.48 5.32; H6 -1.16 0.48 6.18; H7 0.02 1.47 5.30; H8 0.32 -0.26 5.54; C9 0.93 2.25 2.26; H10 1.91 2.76 2.13; H11 1.25 1.51 3.03; C12 -0.06 3.23 2.89; H13 0.21 3.49 3.93; H14 -0.08 4.19 2.33; H15 -1.09 2.84 2.91; C16 5.60 -3.41 3.30; H17 6.17 -3.42 4.24; H18 5.01 -4.34 3.26; H19 6.34 -3.46 2.47; C20 4.74 -2.16 3.19; H21 5.39 -1.27 3.22; H22 4.09 -2.10 4.08; C23 3.84 -2.07 1.94; C24 2.99 -0.75 1.98; H25 3.52 0.04 2.54; C26 1.64 -1.14 2.60; H27 1.78 -1.29 3.70; C28 1.39 -2.50 1.94; H29 0.63 -3.12 2.45; C30 2.77 -3.21 1.87; H31 2.91 -3.91 2.72; Al(s) 0.75 1.89 0.19; Al(s) -1.25 -0.14 0.07; Al(s) 4.83 -2.13 0.12; Al(s) 2.84 -0.14 0.05; Al(s) 0.80 -2.17 0.02; Al(s) 2.85 -4.17 0.08"}, "doubts": ["Some of these results are doubtful; see the notes after them."], "notes_on_the_results": {"doubts": ["It has a ring that lies on the slab, and holds its Al by only one carbon, so it's well on the way to splitting.", "In DFT 2 of its 4 starts didn't stay whole, and the lowest of those became Al(C2H5)2* + (EtCp)*, so this minimum may be a high and short-lived one, whose energy is no guide to how strongly the face binds it."]}, "run_times": ["a search for a fragment's poses with the learned potential PET-MAD (157 atoms): 1,675 s on 16 vCPUs (AMD EPYC).", "relaxations with a learned potential, and not DFT (157 atoms): 20 s on one shared H100.", "rev-vdW-DF2 relaxation of a slab, 5 runs (126 to 157 atoms): 69 to 717 s each on 16 vCPUs (AMD EPYC, Intel Xeon).", "rev-vdW-DF2 single point on a slab, with a search for lower electronic states, 3 runs (126 to 157 atoms): 41 to 721 s each on 16 vCPUs (AMD EPYC).", "r²SCAN+rVV10 single point on a slab, with a search for lower electronic states, 2 runs (126 to 157 atoms): 241 to 311 s each on 16 vCPUs (AMD EPYC, Intel Xeon).", "optB88-vdW single point on a slab, with a search for lower electronic states, 2 runs (126 to 157 atoms): 113 to 259 s each on 16 vCPUs (AMD EPYC, Intel Xeon).", "RPBE single point on a slab, with a search for lower electronic states, 2 runs (126 to 157 atoms): 147 to 196 s each on 16 vCPUs (Intel Xeon).", "rev-vdW-DF2 force constants of an adsorbate by finite differences in the DFT code, 6 runs (157 atoms): 704 to 1,727 s each on 16 vCPUs (AMD EPYC, Intel Xeon)."]}